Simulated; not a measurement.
{"formula": "Ti3Sb", "space_group": "Pm-3n", "property": "dilute substitutional solute", "of": {"solute": "W"}, "method": {"name": "r²SCAN supercell, relaxed in a fixed cell and corrected for its strain", "program": "dft", "known_error": "In pure non-magnetic metals, plain r²SCAN missed 22 measured heats of solution by 0.13 eV on average and up to 0.5, 32 changes of volume by 0.6 Å³ and up to 3.8, with transition metals' the worst, and 18 bindings with a vacancy by 0.07 eV and up to 0.2, and all three heats at saturation were 0.3 to 0.7 eV too high; no compound was checked; no magnet was checked in this functional."}, "notes": ["One atom of W took the place of one of Sb or Ti in a ferromagnetic supercell of 64 atoms that repeats every 10.5 Å, and the atoms were relaxed in the fixed cell. Each of two unlike sites was calculated.", "The values leave out spin–orbit coupling.", "The remaining notes are on the crystal's structure and ground state.", "r²SCAN can give a metal moments that are too large, or that the real one lacks, and can choose the wrong order."], "caution": "The crystal's structure or ground state is in some doubt; see the notes after the results.", "values": {"replaces": "Sb", "heat_of_solution_from_its_element_eV": -0.14, "chemical_potential_of_the_replaced_atom_for_that_heat_from_its_element_eV": -1.78, "heat_of_solution_at_saturation_eV": -0.03, "change_of_volume_Å3_per_solute_atom": -5.2}, "structure": {"cell": {"a": 5.227}, "sites": [["Ti", "6c", 0.25, 0, 0.5], ["Sb", "2a", 0, 0, 0]], "relaxed_in": "r²SCAN", "starting_structure": "a measured one from the Crystallography Open Database"}, "ground_state": {"method": "r²SCAN", "program": "dft", "energy_above_hull_meV_per_atom": 0, "magnetic_order": "ferromagnetic"}, "notes_on_the_results": {"notes": ["Its heat of solution on Sb is −0.14 eV, counted from bcc W (space group Im-3m), so dissolving it gives off heat. That is for the growth of the host that favours the solute most, with a chemical potential, counted from the element at 0 K, of −1.78 eV for Sb, in equilibrium with elemental Ti. The heat would be 0.69 eV on Ti, in the growth that favours each. So those differences needn't be site preferences. The W prefers the site of Sb to that of Ti by 0.95 eV where the host is grown poorest in Sb, and the site of Sb to that of Ti by 0.46 eV where it is poorest in Ti. At saturation the heat on Sb is −0.03 eV, with chemical potentials, counted from the elements at 0 K, of −0.11 eV for W and −1.78 eV for Sb, in equilibrium with elemental Ti and solid TiW₄ from our own calculations. That heat depends on how stable solid TiW₄ really is, for which only a predicted structure was used. With little or no cost even then, it may dissolve far beyond the dilute limit, or form a compound that isn't listed.", "With the W on Sb, relaxing moves the nearest atoms: 12 Ti by 0.12 Å inwards. The W stays on the site, and as nearest neighbours has 12 Ti at 2.81 Å. By the cell's stress and the host's bulk modulus, each atom of W would shrink the crystal by 5.2 Å³, or 29% of a mean atom's volume. The W has next to no moment. It changes the crystal's net moment by −8.57 μB.", "On Ti the W would change the volume by −4.1 Å³, has a moment of 0.17 μB against the host's, and has 2 Ti at 2.57 Å and 4 Sb at 2.94 Å.", "No site between the atoms was calculated. Each cell was relaxed again after the W had been pushed 0.3 Å off its place, so that no symmetry could hold it. That gained no more than 0.02 eV. A lower form may still have been missed. Zero-point motion and the entropy of vibrations are left out.", "The remaining notes are on the crystal's structure and ground state.", "Learned potentials relaxed some other structures of this formula and put them higher, and DFT didn't calculate them, so one may still be lower."]}, "run_times": {"this_property": ["Choice of a supercell: 3 s on 16 vCPUs (AMD EPYC).", "r²SCAN single point, 3 runs (8 atoms, 1,024 k-points, spin-polarised): 25 to 29 s each on 4 vCPUs (AMD EPYC), summing to 80 s.", "r²SCAN single point, 6 runs (64 atoms, spin-polarised): from 31 s (3×3×3 k-mesh) to 4.3 min (128 k-points) on 16 vCPUs (AMD EPYC), summing to 12 min.", "r²SCAN relaxation in a fixed cell, 6 runs (64 atoms, 3×3×3 k-mesh, spin-polarised): from 48 s (4 steps) to 8.8 min (6 steps) on 16 vCPUs (AMD EPYC), summing to 24 min.", "Together these used 9.7 vCPU-hours.", "Its runs, timed or not, include those on the perfect crystal, but not any shared ones behind its elements' energies and its competing phases."]}}